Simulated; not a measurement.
{"material": "amorphous SiO₂/largely crystalline HfO₂ with an oxide layer of Ti, at 10.9×10¹⁴ cations/cm²", "family": "thinner and thicker dipole layers between amorphous silica and largely crystalline hafnia", "design": {"dopant": "Ti", "codopant": null, "share": 50, "cations": 12}, "added_cations_1e14_per_cm2": {"Ti": 10.88}, "method": "Learned potentials made this structure. NEP89 quenched the two films, and PET-MAD relaxed them, and then, with every mass set to 25 u, melted the middle of the stack at 5000 K, held it at 3200 K for 4.5 ps, cooled it to 1400 K in 9 ps and then to 100 K, and relaxed it. r²SCAN at 500 eV (PAW, Γ point, dipole correction) then relaxed it for up to 12 steps, towards 0.12 eV/Å. Atoms tagged 0 stayed where the potentials put them, and those tagged 2 moved as one body. The undoped stacks' and crystalline oxides' values were calculated beforehand in the DFT code, with the same PAW files. A threshold shift is the vacuum step of a blank, which is the same stack with a layer of HfO₂, less this stack's. The blank's layer has as many cations as this one. What HSE06 adds to the blank is taken from a blank with eight. No cell was tested for whether bonds still join the silica to the hafnia.", "check_against_measurements": "At this dose the method failed its check. With La, Al and Y, mean shifts from the blank were 0.37 V off, where predicting no shift gives 0.29, though the three came out in the measured order. From the stack with no layer, which wasn't the check's zero, they were 0.20 V off. The measured values were interpolated or scaled from other doses, and the other elements and quantities are unchecked at this one. Measured with Ti alone, in other stacks: about +0.25 V for 1 nm of its oxide (Maeng et al., Applied Physics Letters 96, 082905, 2010).", "limits": "There is no silicon channel, gate metal or fixed charge, and the layer was put at the interface by hand. The potentials have no explicit long-range electrostatics. PET-MAD's energies favour large dipoles more than r²SCAN's do, so it probably exaggerates differences between layers. The slab's free faces can set its gap. The melt's height is fixed by an assumed volume for each oxide, which the added thickness mostly repeats.", "note": "This is one small glass. Its step scatters from glass to glass by 0.6 to 1.2 V, depending on the layer, so only the mean of many is a prediction. A state's shares are as the DFT code divides it among the atoms, and another division would give other shares.", "zero_of_the_shifts": "The blank only adds HfO₂ to HfO₂, which should shift nothing, yet its vacuum step lies 0.41 ± 0.05 V from that of the stack with no layer, for an unknown cause. So the zero of these shifts is unsure by about that much, and those from the blank were mostly more negative than the measured ones. This layer's mean shift is negative from the blank and positive from the stack with no layer, so the calculation doesn't show which way it moves a threshold.", "threshold_shift_of_all_cells_V": {"mean": -0.198, "standard_error": 0.073, "cells": 126, "mean_from_the_stack_with_no_layer": 0.211}, "r2SCAN": {"vacuum_step_hafnia_less_silica_eV": 0.108, "slab_gap_eV": 2.196, "highest_filled_state_shares": {"O": 0.95, "Si": 0.0, "Hf": 0.05, "Ti": 0.01}, "lowest_empty_state_shares": {"O": 0.22, "Si": 0.03, "Hf": 0.0, "Ti": 0.75}, "threshold_shift_V": -0.669, "largest_force_left_eV_per_angstrom": 0.077, "dopants": {"Ti": {"effective_coordination_number": 4.42, "oxygen_bond_angstrom": 1.869, "share_of_its_oxygens_on_Si": 0.38, "share_of_its_oxygens_on_Hf": 0.43}}, "Si_O_Si_bridges": 40, "oxygens_on_one_Si": 16, "O_O_bonds": 0}, "structure_from_the_learned_potentials": {"cell_angstrom": [10.5, 10.5, 30.0], "elements": "O O Si Si Si O O O Si O O Si O O Si O Si O Si Si O O O O O Si O Si O O O O Si O Si Si O O Si O O O O Si O O O O O O Si O O Si O O O O O O Si O Si O Si Si O O O Si Si O O O O O O O Hf O O Hf O Hf O Hf Hf O Hf O Hf Hf O O Hf O O O Hf O O O O O O Hf O O Hf O O Hf O O Hf O Hf O Hf O Hf Hf Hf O Hf O Hf O O O Hf O O O O O O O O O Hf O O Hf Ti O O O Ti Ti O Ti O O Ti O Ti O Ti O O O O Ti O O O O O O O Ti Ti O Ti Ti O O O O", "tags": "111000111001100110111010000111100000001000100111101011110011111010111000221111211121221112211211222122211221112111112111122122111212121122111112111111111111111111111111111111111111", "positions_angstrom": [[6.236, 9.347, 10.685], [10.313, 1.353, 9.178], [0.764, 6.169, 10.78], [5.177, 0.056, 6.764], [10.236, 8.836, 7.15], [8.065, 0.122, 8.463], [2.802, 0.92, 12.716], [1.605, 10.393, 10.378], [6.357, 9.053, 12.292], [1.141, 4.42, 7.544], [4.697, 5.555, 5.583], [1.369, 3.238, 11.47], [2.994, 9.058, 12.394], [2.021, 5.082, 5.179], [1.091, 3.98, 5.977], [1.67, 6.79, 11.915], [5.279, 6.45, 17.419], [6.965, 6.523, 6.727], [9.41, 10.466, 9.382], [4.814, 4.833, 9.4], [1.208, 6.513, 9.25], [5.476, 10.496, 8.327], [8.03, 6.588, 9.165], [4.266, 1.364, 6.365], [8.49, 2.088, 6.734], [3.159, 6.142, 5.709], [2.283, 10.496, 5.393], [5.55, 0.08, 9.918], [8.795, 4.099, 10.138], [2.032, 2.39, 10.244], [5.054, 6.194, 10.271], [9.384, 10.019, 6.354], [2.674, 8.983, 5.907], [4.204, 9.258, 6.485], [2.622, 1.268, 6.377], [8.585, 3.684, 6.39], [8.774, 4.814, 7.571], [2.877, 6.382, 7.296], [1.466, 1.169, 9.374], [6.706, 0.15, 6.158], [2.934, 7.616, 5.025], [1.292, 8.655, 6.739], [7.656, 8.606, 15.242], [8.154, 0.487, 6.885], [1.854, 2.555, 5.799], [9.086, 0.198, 10.986], [3.223, 4.666, 9.18], [9.861, 4.135, 16.664], [5.409, 3.705, 10.396], [9.471, 7.399, 6.957], [6.03, 2.617, 11.408], [7.084, 4.106, 5.8], [5.764, 7.58, 12.484], [9.354, 9.861, 12.494], [6.38, 1.394, 10.387], [4.932, 6.458, 15.797], [10.009, 3.853, 5.544], [5.543, 4.683, 7.947], [4.943, 5.261, 12.866], [9.705, 6.458, 11.068], [8.428, 5.687, 10.464], [0.189, 9.023, 12.274], [2.827, 10.371, 11.462], [2.164, 1.002, 7.937], [5.727, 6.156, 11.768], [2.068, 5.464, 8.36], [10.064, 6.706, 17.205], [4.062, 0.227, 10.496], [7.546, 2.8, 12.032], [8.352, 6.4, 7.589], [6.032, 5.204, 6.473], [10.206, 9.215, 8.73], [9.415, 3.239, 23.33], [1.909, 10.099, 22.711], [9.745, 1.69, 21.305], [3.232, 0.295, 18.406], [9.029, 1.45, 16.531], [4.461, 7.86, 17.809], [3.352, 8.5, 23.16], [9.855, 7.123, 20.047], [3.023, 2.727, 19.148], [8.508, 3.048, 20.202], [9.994, 8.583, 24.975], [5.91, 3.582, 22.184], [1.94, 1.504, 24.636], [3.121, 1.463, 22.973], [2.996, 7.893, 16.183], [4.948, 5.48, 22.178], [4.816, 1.813, 19.532], [4.169, 3.281, 23.126], [8.726, 1.32, 23.126], [0.5, 0.04, 21.082], [5.918, 6.807, 20.025], [6.85, 4.656, 23.871], [5.76, 10.044, 21.868], [1.835, 8.492, 17.709], [9.806, 6.933, 23.089], [7.252, 7.646, 24.901], [5.977, 6.52, 23.95], [6.61, 1.09, 15.186], [9.92, 10.074, 22.835], [1.545, 3.455, 22.837], [2.021, 8.551, 24.79], [7.326, 2.151, 21.903], [4.538, 5.23, 18.128], [0.666, 6.826, 24.55], [1.763, 6.715, 22.851], [1.921, 1.477, 21.163], [3.317, 8.92, 19.297], [2.666, 4.804, 21.118], [1.932, 4.93, 24.859], [10.358, 8.478, 18.52], [1.182, 5.185, 19.084], [9.883, 9.219, 16.539], [2.995, 1.834, 17.142], [1.028, 1.06, 16.48], [8.76, 5.143, 23.091], [1.256, 8.86, 20.171], [1.345, 3.357, 20.56], [6.888, 6.34, 17.617], [1.069, 6.423, 20.783], [3.063, 5.076, 23.151], [0.552, 3.288, 24.531], [8.207, 8.263, 18.634], [8.422, 8.442, 23.496], [9.936, 1.323, 24.818], [7.809, 6.495, 19.702], [10.427, 4.738, 21.288], [7.532, 6.826, 22.497], [7.419, 10.236, 23.494], [4.408, 5.546, 20.092], [9.956, 5.114, 24.871], [8.37, 4.708, 18.854], [5.436, 8.291, 22.713], [7.739, 4.599, 21.293], [3.776, 9.219, 21.191], [3.982, 6.666, 24.211], [4.348, 10.424, 23.398], [9.774, 10.279, 19.344], [5.596, 10.345, 19.725], [7.62, 10.088, 19.224], [4.509, 9.257, 15.55], [4.808, 1.516, 21.542], [0.728, 10.173, 24.424], [8.111, 4.96, 16.889], [7.614, 9.47, 21.101], [10.368, 2.716, 19.108], [0.01, 7.446, 14.375], [3.575, 2.538, 13.656], [0.932, 5.247, 17.312], [5.045, 2.034, 17.421], [9.18, 7.477, 15.595], [5.513, 9.966, 13.338], [5.428, 3.671, 20.213], [8.939, 2.51, 10.964], [9.594, 0.261, 13.828], [1.398, 7.976, 13.27], [10.444, 2.532, 11.911], [10.451, 2.526, 17.293], [7.953, 9.077, 12.589], [6.785, 10.295, 17.259], [2.87, 6.925, 14.218], [5.067, 2.383, 12.657], [4.056, 5.566, 14.441], [7.14, 3.564, 16.491], [0.931, 4.58, 10.765], [8.302, 5.937, 15.346], [2.063, 9.26, 14.797], [2.943, 6.985, 20.021], [3.72, 3.858, 14.936], [1.629, 3.384, 17.05], [10.086, 0.236, 15.642], [6.824, 1.763, 16.823], [7.403, 1.801, 19.021], [6.369, 9.786, 15.521], [3.586, 10.078, 14.102], [7.253, 5.655, 11.549], [3.49, 1.239, 15.084], [2.265, 6.04, 16.501], [2.312, 3.501, 12.72]]}, "structure_after_r2SCAN": {"cell_angstrom": [10.5, 10.5, 30.0], "elements": "O O Si Si Si O O O Si O O Si O O Si O Si O Si Si O O O O O Si O Si O O O O Si O Si Si O O Si O O O O Si O O O O O O Si O O Si O O O O O O Si O Si O Si Si O O O Si Si O O O O O O O Hf O O Hf O Hf O Hf Hf O Hf O Hf Hf O O Hf O O O Hf O O O O O O Hf O O Hf O O Hf O O Hf O Hf O Hf O Hf Hf Hf O Hf O Hf O O O Hf O O O O O O O O O Hf O O Hf Ti O O O Ti Ti O Ti O O Ti O Ti O Ti O O O O Ti O O O O O O O Ti Ti O Ti Ti O O O O", "tags": "111000111001100110111010000111100000001000100111101011110011111010111000221111211121221112211211222122211221112111112111122122111212121122111112111111111111111111111111111111111111", "positions_angstrom": [[6.236, 9.303, 10.624], [10.32, 1.338, 9.153], [0.744, 6.117, 10.74], [5.177, 0.056, 6.764], [10.236, 8.836, 7.15], [8.065, 0.122, 8.463], [2.71, 0.839, 12.685], [1.642, 10.338, 10.298], [6.38, 8.992, 12.23], [1.141, 4.42, 7.544], [4.697, 5.555, 5.583], [1.337, 3.216, 11.477], [3.044, 9.0, 12.287], [2.021, 5.082, 5.179], [1.091, 3.98, 5.977], [1.719, 6.713, 11.819], [5.29, 6.183, 17.205], [6.965, 6.523, 6.727], [9.413, 10.466, 9.376], [4.802, 4.803, 9.392], [1.168, 6.5, 9.213], [5.476, 10.496, 8.327], [8.03, 6.573, 9.163], [4.266, 1.364, 6.365], [8.49, 2.088, 6.734], [3.159, 6.142, 5.709], [2.283, 10.496, 5.393], [5.573, 0.078, 9.916], [8.754, 4.051, 10.108], [2.022, 2.347, 10.278], [5.05, 6.16, 10.247], [9.384, 10.019, 6.354], [2.674, 8.983, 5.907], [4.204, 9.258, 6.485], [2.622, 1.268, 6.377], [8.585, 3.684, 6.39], [8.774, 4.814, 7.571], [2.877, 6.382, 7.296], [1.462, 1.156, 9.37], [6.706, 0.15, 6.158], [2.934, 7.616, 5.025], [1.292, 8.655, 6.739], [7.683, 8.365, 15.09], [8.154, 0.487, 6.885], [1.854, 2.555, 5.799], [9.101, 0.188, 10.974], [3.212, 4.646, 9.164], [9.928, 3.904, 16.574], [5.393, 3.643, 10.346], [9.471, 7.399, 6.957], [6.014, 2.59, 11.392], [7.084, 4.106, 5.8], [5.774, 7.531, 12.451], [9.396, 9.761, 12.425], [6.453, 1.373, 10.383], [4.866, 6.297, 15.595], [10.009, 3.853, 5.544], [5.543, 4.683, 7.947], [4.895, 5.172, 12.787], [9.691, 6.38, 11.069], [8.406, 5.638, 10.452], [0.207, 8.922, 12.089], [2.837, 10.336, 11.404], [2.164, 1.002, 7.937], [5.704, 6.107, 11.751], [2.068, 5.464, 8.36], [10.128, 6.442, 17.028], [4.097, 0.281, 10.501], [7.503, 2.831, 12.063], [8.352, 6.4, 7.589], [6.032, 5.204, 6.473], [10.206, 9.215, 8.73], [9.549, 2.809, 23.172], [2.043, 9.669, 22.554], [10.016, 1.341, 21.165], [3.344, -0.022, 18.383], [9.201, 1.179, 16.372], [4.479, 7.575, 17.651], [3.486, 8.07, 23.002], [9.978, 6.796, 20.008], [2.96, 2.442, 18.972], [8.704, 2.749, 20.041], [10.128, 8.153, 24.817], [6.027, 3.123, 21.983], [2.074, 1.074, 24.478], [3.255, 1.033, 22.816], [3.022, 7.705, 16.007], [5.076, 5.047, 22.003], [4.674, 1.306, 19.498], [4.303, 2.851, 22.968], [8.861, 0.89, 22.968], [0.661, -0.369, 20.946], [5.99, 6.383, 19.784], [6.985, 4.225, 23.713], [5.915, 9.63, 21.738], [1.872, 8.172, 17.573], [9.94, 6.503, 22.931], [7.387, 7.216, 24.743], [6.111, 6.089, 23.792], [6.704, 0.85, 15.208], [10.054, 9.644, 22.677], [1.679, 3.025, 22.679], [2.155, 8.121, 24.632], [7.523, 1.731, 21.68], [4.57, 4.935, 17.898], [0.8, 6.396, 24.392], [1.897, 6.285, 22.693], [2.177, 1.037, 20.974], [3.346, 8.51, 19.172], [2.736, 4.389, 20.944], [2.066, 4.5, 24.701], [10.417, 8.073, 18.404], [1.275, 5.025, 18.826], [9.896, 8.954, 16.486], [3.051, 1.593, 17.047], [1.182, 0.75, 16.478], [8.894, 4.713, 22.933], [1.382, 8.437, 20.052], [1.441, 2.898, 20.459], [6.88, 6.109, 17.226], [1.2, 6.022, 20.62], [3.198, 4.646, 22.993], [0.686, 2.858, 24.373], [8.285, 7.858, 18.566], [8.556, 8.012, 23.338], [10.07, 0.892, 24.66], [7.915, 6.232, 19.99], [10.481, 4.309, 21.093], [7.688, 6.423, 22.226], [7.554, 9.806, 23.336], [4.507, 5.098, 19.881], [10.09, 4.683, 24.713], [8.424, 4.559, 18.816], [5.571, 7.861, 22.555], [7.794, 4.198, 21.173], [3.95, 8.882, 21.011], [4.116, 6.236, 24.054], [4.482, 9.993, 23.24], [9.903, 9.884, 19.271], [5.834, 10.09, 19.65], [7.789, 9.707, 19.116], [4.536, 9.087, 15.437], [4.994, 1.113, 21.486], [0.862, 9.742, 24.266], [8.15, 4.776, 16.867], [7.737, 8.912, 20.976], [10.512, 2.457, 18.944], [0.026, 7.343, 14.216], [3.543, 2.413, 13.609], [1.007, 5.006, 17.071], [5.141, 1.698, 17.472], [9.178, 7.226, 15.442], [5.519, 9.925, 13.233], [5.415, 3.196, 20.051], [8.876, 2.488, 10.995], [9.704, 0.086, 13.776], [1.406, 7.914, 13.162], [10.396, 2.534, 11.908], [10.548, 2.294, 17.122], [7.978, 9.004, 12.496], [6.903, 9.966, 17.218], [2.886, 6.888, 14.022], [5.015, 2.277, 12.58], [3.914, 5.404, 14.331], [7.24, 3.298, 16.531], [0.921, 4.528, 10.698], [8.46, 5.638, 15.202], [2.071, 9.148, 14.702], [3.103, 6.599, 19.95], [3.794, 3.666, 14.888], [1.72, 3.145, 16.781], [10.259, -0.071, 15.579], [6.928, 1.524, 16.884], [7.772, 1.474, 18.794], [6.433, 9.568, 15.506], [3.653, 9.947, 14.003], [7.229, 5.602, 11.528], [3.565, 1.079, 15.002], [2.313, 5.784, 16.133], [2.273, 3.479, 12.735]]}, "run_times": ["melt and quench of 2 cells with the learned potential PET-MAD, 64 runs (180 atoms): 2,387 to 5,662 s each on 4 vCPUs (AMD EPYC, Intel Xeon).", "r²SCAN relaxation, 128 runs (180 atoms): 97 to 650 s each on 16 vCPUs (AMD EPYC, Intel Xeon).", "HSE06 single point, 4 runs (180 atoms): 464 to 600 s each on 16 vCPUs (AMD EPYC)."]}